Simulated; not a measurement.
{"formula": "ZnSe", "space_group": "F-43m", "property": "self-trapping of a carrier as a small polaron", "of": {"carrier": "electron"}, "method": {"name": "r²SCAN supercell at one k-point, searched from several distortions in PBEsol, with the carrier's self-interaction avoided by taking its energy from an orbital of the distorted, neutral cell and its forces from a run with a twentieth of it", "program": "VASP 6.6.1, with our DFT code for the permittivities", "known_error": "In 34 cases in oxides and halides, of which only three were free holes, it agreed with measurement on whether a carrier traps itself."}, "notes": ["A starting distortion around a single atom was calculated for Zn, and for no other element.", "The remaining notes are on the crystal's structure and ground state.", "The gap in r²SCAN is typically 20 to 30% too narrow, by our tests."], "structure": {"cell": {"a": 5.666}, "sites": [["Zn", "4a", 0, 0, 0], ["Se", "4c", 0.25, 0.25, 0.25]], "relaxed_in": "r²SCAN", "starting_structure": "a measured one from the Crystallography Open Database"}, "values": {"trapping_energy_eV": 0.0}, "ground_state": {"method": "r²SCAN", "program": "our DFT code", "energy_above_hull_meV_per_atom": 0, "magnetic_order": "none"}, "notes_on_the_results": {"notes": ["The supercell has 54 atoms, and its images lie 12.0 Å apart. In that cell, at one mean-value k-point, away from Γ, VASP relaxed two starting distortions with PBEsol, in which none bound the electron, and then the likeliest of them with r²SCAN. In r²SCAN, at that k-point, the undistorted cell's lowest empty orbital is 54% on Se and 46% on Zn, counting only what lies within spheres about the atoms, which would miss much of it if it is s-like.", "No self-trapped electron was found. From the likeliest starting structure it spread too far to count as localised in both functionals, even when the forces that it exerts on the atoms were artificially increased. So the trapping energy is given as 0. A large polaron, wider than the cell, isn't ruled out."]}, "run_times": {"this_property": ["Our DFT code, r²SCAN single point (2 atoms, 6×6×6 k-mesh): 4 s on 4 vCPUs (Intel Xeon).", "Our DFT code, r²SCAN DFPT Γ-point phonons, permittivity and Born charges with their ground state (2 atoms, 7×7×7 k-mesh, 10×10×10 k-mesh for the density and further k-points of its own for the field's response): 21 s on 4 vCPUs (Intel Xeon).", "pydefect, finite-size charge corrections: 3 s on 4 vCPUs (AMD EPYC)."]}}